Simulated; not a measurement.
{"formula": "EuPdPt", "space_group": "Imma", "property": "relaxed structure and formation energy", "method": {"name": "r²SCAN", "program": "dft", "known_error": "On alloys and other crystals with few anions or none in our tests, it missed measured formation enthalpies by 0.05 eV per atom and volumes by 1.5% on average. Its competing phases and elements may have used any of our builds. Put on one zero, their energies agreed within 0.13 meV per atom in nine of ten, but about one magnetic run in fifty ended in another state."}, "notes": ["A learned potential took the relaxation's first steps, and DFT finished it. No distortion of lower symmetry was looked for, except any that an order of spins or orbitals brings, so the crystal may be unstable against one.", "The values with spin–orbit coupling rest on a further run, with no atom moved and the spins started along c. All the others leave it out.", "The hull is built from a list of measured and predicted phases of these elements, in the same method. Most of those were relaxed by a learned potential and then loosely by DFT, which in a few left the potential's cell as it was.", "In our tests the cohesive energies of 22 transition metals missed by 0.4 eV per atom on average, and a compound carries its elements' errors in proportion.", "The states at the Fermi level are averaged over about 0.1 eV.", "Our list of phases has no other structure of this formula, so none was compared.", "r²SCAN puts Eu's filled 4f levels too high, which narrows the gap of a compound of divalent Eu or closes it, and its volume can be 5% too small.", "r²SCAN can choose the wrong magnetic order in a metal."], "caution": "Some of these results are doubtful; see the notes after them.", "structure": {"cell": {"a": 5.482, "b": 5.468, "c": 7.763}, "sites": [["Eu", "4e", 0, 0.25, 0.6267], ["Pd", "4c", 0.25, 0.25, 0.25], ["Pt", "4a", 0, 0, 0]], "relaxed_in": "r²SCAN", "before_relaxation": {"source": "a guess, made by putting other elements into another crystal's structure, and relaxing or resizing it with learned potentials", "space_group": "Imma", "cell": {"a": 5.476, "b": 5.486, "c": 7.759}, "sites": [["Eu", "4e", 0, 0.25, 0.6269], ["Pd", "4c", 0.25, 0.25, 0.25], ["Pt", "4a", 0, 0, 0]]}}, "values": {"formation_energy_eV_per_atom": -0.914, "energy_above_hull_meV_per_atom": 0, "cohesive_energy_eV_per_atom": 4.9, "band_gap_eV": 0.0, "states_at_fermi_level_per_eV_per_atom": 0.85, "unenhanced_sommerfeld_coefficient_mJ_per_K2_per_mol_of_atoms": 2.01, "density_g_per_cm3": 12.94, "volume_Å3_per_atom": 19.39, "magnetic_order": "ferromagnetic", "kind_of_order_is_decided_in_this_method": true, "net_moment_μB_per_formula_unit": 7.03, "formation_energy_with_spin_orbit_eV_per_atom": -0.904, "band_gap_with_spin_orbit_eV": 0.0, "states_at_fermi_level_with_spin_orbit_per_eV_per_atom": 1.2, "dimensions_of_bonding": 3, "is_polar": false, "nearest_neighbours_Å": {"Pt–Pt": 2.73, "Pd–Pt": 2.74, "Eu–Pt": 3.2}, "neighbours": {"Eu": "6 Pt (2 at 3.20 and 4 at 3.22 Å), 6 Pd (4 at 3.20 and 2 at 3.23 Å) and 4 Eu (2 at 3.34 and 2 at 3.37 Å)", "Pd": "4 Pt at 2.74 Å, 2 Pd at 2.74 Å and 6 Eu (4 at 3.20 and 2 at 3.23 Å) [icosahedron]", "Pt": "2 Pt at 2.73 Å, 4 Pd at 2.74 Å and 6 Eu (2 at 3.20 and 4 at 3.22 Å) [icosahedron]"}, "lowest_mixture_of_other_formulas": [{"formula": "EuPd2", "space_group": "Fd-3m", "share_of_atoms": 0.5, "formation_energy_eV_per_atom": -0.749, "structure_is_from": "the Materials Project"}, {"formula": "EuPt2", "space_group": "Fd-3m", "share_of_atoms": 0.5, "formation_energy_eV_per_atom": -1.059, "structure_is_from": "the Materials Project"}], "energy_above_that_mixture_meV_per_atom": -9}, "notes_on_the_results": {"notes": ["The formation energy is relative to distorted bcc Eu (antiferromagnetic in r²SCAN), fcc Pd (ferromagnetic in r²SCAN, unlike the real metal; the moments lower that metal by about 10 meV per Pd atom) and fcc Pt.", "The relaxed crystal is itself among the listed phases, one built by analogy with a form of CaPdPt.", "Spin–orbit coupling's change in the states at the Fermi level is so large that it may come from a sharp peak in the density of states, and is then unreliable."]}, "run_times": {"relaxation_and_ground_state": ["The learned potential PET-OMat, first guess at the structure, which DFT may not use (6 atoms): 11 s on 4 vCPUs (AMD EPYC).", "r²SCAN single point, 8 runs (spin-polarised): from 8 s (6 atoms, 72 k-points) to 33 s (6 atoms, 9×9×9 k-mesh) on 4 vCPUs (Intel Xeon), summing to 2.9 min.", "r²SCAN single point, 8 runs (spin-polarised): from 13 s (12 atoms, 192 k-points, light settings) to 51 s (12 atoms, 405 k-points) on 16 vCPUs (Intel Xeon), summing to 3.5 min.", "r²SCAN relaxation, 2 runs (spin-polarised): 15 s (6 atoms, 300 k-points, 5 steps) and 75 s (12 atoms, 405 k-points, 4 steps) on 16 vCPUs (Intel Xeon).", "r²SCAN single point with band energies (6 atoms, 9×9×9 k-mesh, bands at 280 k-points, spin-polarised): 32 s on 16 vCPUs (Intel Xeon).", "r²SCAN single point with density of states (6 atoms, 6×6×6 k-mesh, 12×12×12 k-mesh for the density of states, spin-polarised): 15 s on 16 vCPUs (Intel Xeon).", "r²SCAN+SOC single point with density of states (6 atoms, 6×6×6 k-mesh, 12×12×12 k-mesh for the density of states): 67 s on 16 vCPUs (Intel Xeon).", "Together these used 2.0 vCPU-hours."]}}